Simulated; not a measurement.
{"material": "amorphous Zn₆₉Hf₂₆Si₅ oxide", "family": "amorphous oxide semiconductors", "design": {"base": "Zn", "second": "Hf", "second_percent": 26, "third": "Si", "third_percent": 5, "fourth": null, "fourth_percent": 0}, "nominal_atomic_percent": {"Hf": 11.26, "O": 56.71, "Si": 2.16, "Zn": 29.87}, "method": "One cell of this glass, which learned potentials quenched from the melt and DFT then relaxed. One cell's values scatter about the glass's. Springs kept the hot anions from pairing. So fast a quench leaves more disorder than a real glass has, and the composition may really crystallise or unmix. VASP then calculated the cells in r²SCAN+rVV10 at one k-point, without spin. A cell counts as relaxed if no force is over 0.15 eV/Å. A learned potential proposes how the ions follow a strain or a field, and directions in which it slides are pinned. That can leave one cell's modulus a fifth too high. The moduli are Voigt's averages, an upper bound. Neighbours are counted within 1.32 times the cation's usual distance to its three nearest anions, and their means are over the cations. The mean bond length averages each kind of bond's median. The formation energy is from the elements' crystals and molecules, whose runs had their own cutoff and k-meshes, with no correction. The electrons' responses are plain r²SCAN's. The spectrum is of independent electrons on a finer mesh, with the empty bands raised by HSE06's shift. Tauc's line is fitted where α is 30,000 to 200,000 per cm, and no gap is given where it ends well below the cells' lowest transitions. The index is at 633 nm, from ε∞ in a finite field, with that spectrum's dispersion.", "check_against_measurements": {"summary": "Against measurements on dense films and bulk glasses of oxides and oxynitrides, this method's mean error, and its root-mean-square error in a change, were: density 1% low and 5% (45 cases); Young's modulus 18% low and 21% (29 cases); index 1% high and 3% (34 cases); dielectric constant κ 3% low and 37% (76 cases); Tauc gap 13% low and 23% (31 cases, and 1 with no value). Over amorphous materials of all sorts, they were 1% high and 2% for 50 bond lengths, and 1% high and 13% for 53 coordination numbers. No formation energy or thermal conductivity was compared.", "properties": {"density": {"bar": "met", "least_change_taken_as_resolved": "12%"}, "Young's modulus": {"bar": "missed, with an error in a change of 21% (23% among films), against a bar of 11% and 64% for predicting no change", "least_change_taken_as_resolved": "26%"}, "refractive index": {"bar": "missed, with an error in a change of 4.1% among films, against a bar of 3.5% and 19% for predicting no change", "least_change_taken_as_resolved": "7%"}, "dielectric constant κ": {"bar": "missed, with an error in a change of 37% (45% among films), against a bar of 15% and 90% for predicting no change", "least_change_taken_as_resolved": "57%"}, "mean bond length": {"bar": "missed, with an error in a change of 2.7% among films, against a bar of 2% and 22% for predicting no change", "least_change_taken_as_resolved": "4%"}, "mean coordination number": {"bar": "missed, with an error in a change of 13% (15% among films), against a bar of 10% and 69% for predicting no change", "least_change_taken_as_resolved": "17%"}}}, "atoms_in_the_cell": {"Hf": 11, "O": 56, "Si": 2, "Zn": 30}, "density_g_per_cm3": 6.338, "youngs_modulus_gpa": 88.51, "mean_coordination": 4.488, "mean_bond_length_angstrom": 1.987, "formation_energy_ev_per_atom": -2.321, "static_dielectric_constant": 12.898, "refractive_index": 1.943, "bulk_modulus_gpa": 100.281, "shear_modulus_gpa": 32.711, "electronic_dielectric_constant": 3.656, "hse06_gap_between_levels_at_gamma_ev": 3.762, "failures": [], "structure_from_the_learned_potential": {"cubic_cell_side_angstrom": 10.894, "positions_angstrom": {"Hf": [[8.168, 6.912, 2.918], [5.52, 0.644, 0.52], [10.616, 2.855, 9.131], [6.102, 5.627, 7.831], [5.742, 10.542, 8.212], [8.298, 2.212, 2.653], [9.358, 9.986, 3.29], [1.549, 8.661, 3.492], [9.659, 8.398, 0.382], [8.446, 5.186, 0.024], [6.884, 2.721, 8.423]], "O": [[7.889, 6.529, 7.291], [8.137, 8.764, 1.912], [10.713, 8.924, 2.159], [10.722, 5.618, 6.21], [9.08, 3.559, 1.258], [1.723, 10.261, 7.086], [9.924, 4.744, 9.491], [3.034, 9.801, 4.137], [0.419, 1.035, 8.484], [9.404, 2.965, 4.345], [6.685, 1.913, 1.481], [5.725, 9.88, 10.141], [4.342, 9.367, 7.462], [0.62, 8.072, 10.594], [3.921, 1.664, 0.956], [10.116, 8.261, 7.232], [0.688, 4.272, 2.949], [7.119, 4.53, 9.526], [9.401, 10.106, 10.246], [7.244, 5.631, 1.621], [5.051, 3.824, 7.974], [4.572, 1.607, 4.252], [9.297, 0.19, 6.574], [0.111, 9.852, 4.466], [7.532, 3.985, 6.888], [6.409, 1.26, 6.967], [4.925, 7.213, 1.226], [8.755, 5.705, 4.392], [5.908, 9.738, 5.226], [3.069, 1.112, 8.854], [7.487, 9.651, 7.89], [2.434, 8.772, 1.621], [1.967, 5.541, 0.458], [0.584, 2.221, 0.051], [1.873, 6.679, 3.044], [8.5, 7.177, 10.15], [10.341, 3.193, 7.108], [9.662, 6.437, 1.459], [5.849, 1.377, 9.481], [4.179, 4.395, 2.717], [3.146, 8.565, 10.09], [2.056, 7.741, 5.489], [2.608, 4.38, 5.398], [2.18, 1.981, 6.632], [7.976, 0.525, 4.033], [5.272, 6.92, 8.994], [1.654, 3.788, 8.692], [8.576, 8.467, 4.514], [6.237, 7.145, 3.56], [5.421, 10.304, 2.086], [1.449, 10.571, 0.024], [8.716, 2.022, 9.037], [6.761, 3.088, 3.824], [5.095, 6.352, 6.202], [9.677, 0.78, 2.063], [2.33, 6.456, 7.911]], "Si": [[1.893, 9.023, 0.097], [1.852, 0.825, 7.766]], "Zn": [[8.464, 8.042, 8.422], [5.133, 8.12, 10.479], [5.946, 8.561, 2.221], [9.075, 0.094, 8.549], [2.418, 1.333, 10.768], [5.736, 7.881, 5.303], [3.177, 6.172, 5.981], [5.001, 2.687, 2.598], [3.07, 6.856, 1.316], [9.26, 4.938, 7.525], [7.742, 10.07, 5.795], [1.189, 4.016, 6.711], [4.723, 10.582, 3.84], [3.095, 9.407, 6.006], [0.104, 3.229, 1.538], [10.836, 9.881, 6.395], [5.463, 5.644, 2.295], [3.424, 3.021, 8.377], [1.827, 5.564, 9.529], [2.505, 4.829, 3.443], [6.414, 1.537, 5.054], [7.71, 4.187, 5.011], [0.575, 5.957, 1.708], [3.384, 2.586, 5.277], [10.472, 4.634, 4.488], [10.573, 0.402, 0.378], [9.165, 7.133, 5.843], [9.609, 1.896, 5.885], [3.583, 7.841, 8.363], [0.806, 7.21, 6.966]]}}, "structure_relaxed_by_dft": {"cubic_cell_side_angstrom": 10.851, "positions_angstrom": {"Hf": [[8.143, 6.896, 2.91], [5.505, 0.646, 0.495], [10.575, 2.855, 9.125], [6.07, 5.588, 7.774], [5.706, 10.508, 8.162], [8.271, 2.226, 2.626], [9.321, 9.971, 3.269], [1.538, 8.628, 3.479], [9.618, 8.357, 0.372], [8.405, 5.171, 0.019], [6.863, 2.71, 8.387]], "O": [[7.859, 6.496, 7.258], [8.101, 8.746, 1.9], [10.661, 8.883, 2.142], [10.7, 5.607, 6.191], [9.066, 3.549, 1.231], [1.708, 10.176, 7.099], [9.909, 4.759, 9.462], [3.006, 9.792, 4.102], [0.397, 1.029, 8.464], [9.358, 2.967, 4.32], [6.687, 1.904, 1.436], [5.73, 9.838, 10.086], [4.333, 9.307, 7.41], [0.613, 8.021, 10.52], [3.917, 1.69, 0.961], [10.065, 8.239, 7.224], [0.697, 4.222, 2.968], [7.087, 4.511, 9.479], [9.345, 10.069, 10.208], [7.224, 5.599, 1.627], [5.028, 3.797, 7.916], [4.556, 1.608, 4.235], [9.257, 0.202, 6.538], [0.112, 9.831, 4.443], [7.497, 3.964, 6.852], [6.393, 1.25, 6.925], [4.919, 7.181, 1.228], [8.74, 5.703, 4.38], [5.881, 9.716, 5.197], [3.066, 1.082, 8.817], [7.45, 9.616, 7.841], [2.415, 8.71, 1.61], [1.96, 5.496, 0.478], [0.602, 2.205, 0.057], [1.843, 6.64, 3.058], [8.427, 7.15, 10.119], [10.292, 3.192, 7.102], [9.622, 6.418, 1.449], [5.79, 1.385, 9.424], [4.149, 4.38, 2.692], [3.152, 8.526, 10.044], [2.043, 7.722, 5.465], [2.604, 4.343, 5.397], [2.133, 1.934, 6.585], [7.934, 0.531, 3.998], [5.245, 6.873, 8.951], [1.654, 3.748, 8.674], [8.545, 8.454, 4.5], [6.218, 7.122, 3.561], [5.399, 10.272, 2.061], [1.444, 10.517, 0.011], [8.68, 2.017, 9.041], [6.723, 3.101, 3.769], [5.063, 6.312, 6.153], [9.678, 0.81, 2.061], [2.308, 6.412, 7.882]], "Si": [[1.887, 8.969, 0.082], [1.832, 0.799, 7.746]], "Zn": [[8.402, 8.013, 8.392], [5.147, 8.07, 10.431], [5.94, 8.534, 2.204], [9.049, 0.095, 8.508], [2.418, 1.32, 10.742], [5.696, 7.866, 5.297], [3.147, 6.142, 5.957], [4.964, 2.671, 2.557], [3.073, 6.804, 1.317], [9.234, 4.936, 7.498], [7.711, 10.034, 5.775], [1.188, 3.994, 6.704], [4.7, 10.55, 3.808], [3.082, 9.398, 5.968], [0.114, 3.154, 1.583], [10.787, 9.85, 6.369], [5.453, 5.622, 2.33], [3.428, 2.994, 8.388], [1.788, 5.54, 9.505], [2.496, 4.807, 3.451], [6.399, 1.542, 5.013], [7.666, 4.191, 4.975], [0.561, 5.9, 1.722], [3.366, 2.558, 5.273], [10.443, 4.628, 4.484], [10.532, 0.402, 0.356], [9.134, 7.122, 5.823], [9.578, 1.907, 5.865], [3.563, 7.798, 8.318], [0.805, 7.208, 6.957]]}}, "run_times": ["melt and quench on the learned potential PET-MAD-S 1.6 (with VASP's single points, to correct its pressure), 6 runs (99 to 102 atoms): 1,685 to 5,227 s each on 16 vCPUs (AMD EPYC, Intel Xeon).", "r²SCAN+rVV10 relaxation in VASP, 6 runs (99 to 102 atoms): 924 to 7,073 s each on 16 vCPUs (AMD EPYC, Intel Xeon).", "r²SCAN response to a field in VASP, 4 runs (99 to 102 atoms): 1,944 to 2,326 s each on 16 vCPUs (AMD EPYC).", "r²SCAN+rVV10 force constants in VASP, 4 runs (99 to 102 atoms): 1,090 to 2,326 s each on 16 vCPUs (AMD EPYC, Intel Xeon).", "r²SCAN+rVV10 elastic constants in VASP, 6 runs (99 to 102 atoms): 2,050 to 3,478 s each on 16 vCPUs (AMD EPYC, Intel Xeon).", "HSE06 levels in VASP, 4 runs (99 to 102 atoms): 217 to 319 s each on 16 vCPUs (AMD EPYC, Intel Xeon).", "r²SCAN optical spectrum in VASP, 4 runs (99 to 102 atoms): 1,742 to 2,259 s each on 16 vCPUs (AMD EPYC)."]}